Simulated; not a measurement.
{"formula": "TiAl", "space_group": "P4/mmm", "property": "the bulk modulus, at the volume where the RPA's energy is least", "method": {"name": "the RPA on the bulk modulus, starting from the crystal as relaxed in r²SCAN", "program": "VASP 6.6.1; our DFT code", "by_quantity": ["bulk modulus: RPA"], "in_general": "Exact exchange plus correlation in the random-phase approximation (RPA), on r²SCAN's orbitals, at five volumes, without vibrations. The ground state's own method gives the curve's shape. Against measurements listed by Goldzak et al. (2022) and Levämäki et al. (2014), it missed on average by 2% for seven simple insulators, 4% for ten nonmagnetic transition metals and 7% for five soft metals. r²SCAN missed by 3, 8 and 6%. VASP gives the exchange and correlation energies, or our DFT code for a soft metal, and in a check the other repeats them. Our own scripts choose the cells, combine and extrapolate the runs, and fit the curve.", "caveats": ["The correlation of the outer core of aluminium is left out. In our earlier tests, on PBE's orbitals, that left the volume too large by 0.7% in AlP, 1.1% in AlN and 2.5% in AlAs, and the error allows for it.", "The error is judged from the energies' scatter and their changes with the settings, and from the error of the volume, on which a modulus depends steeply. It leaves out the RPA's own error."]}, "notes": ["The correlation of the outer core of aluminium is left out. In our earlier tests, on PBE's orbitals, that left the volume too large by 0.7% in AlP, 1.1% in AlN and 2.5% in AlAs, and the error allows for it.", "The error is judged from the energies' scatter and their changes with the settings, and from the error of the volume, on which a modulus depends steeply. It leaves out the RPA's own error. The calculations went as far as 196 k-points."], "values": {"bulk_modulus_by_the_RPA_in_GPa": 111}, "structure": {"cell": {"a": 2.81, "c": 4.075}, "sites": [["Ti", "1a", 0, 0, 0], ["Al", "1d", 0.5, 0.5, 0.5]], "relaxed_in": "r²SCAN", "starting_structure": "a calculated one from the Materials Project"}, "notes_on_the_results": {"notes": ["VASP calculated the energy by the RPA, with exact exchange, on r²SCAN's orbitals, at 13.17, 14.56, 16.09, 17.78 and 19.65 Å³ per atom. The cell's shape changes as it does under a slight pressure in r²SCAN.", "Bulk modulus by the RPA: 111 ± 12 GPa, at zero pressure and without vibrations. That is at 16.30 Å³ per atom, where its energy is least.", "From the same cells r²SCAN gives 115 GPa, at its own 16.09 Å³ per atom, and 109 at the RPA's volume. The two methods' own moduli differ by no more than the error, so this doesn't settle which is the larger.", "At those volumes the RPA's energy lies 299, 75, 0, 43 and 169 meV per atom above the lowest of them, and r²SCAN's figures are 268, 62, 0, 53 and 196.", "It was run without spin, though it was relaxed with small moments, and the error has no allowance for those.", "r²SCAN's curve is scaled and tilted to fit the RPA's energies, which scatter about it by 3.1 meV per atom. The symmetry is kept, so nothing here tests whether the crystal is stable."], "on_the_method": {"uncertainty_of_the_calculation": {"bulk modulus": "11 GPa"}}}, "run_times": {"this_calculation": ["Our DFT code, r²SCAN relaxation in a fixed cell, 9 runs (4 atoms, 3,200 k-points, spin-polarised, 1 step): 7 to 23 s each on 16 vCPUs, summing to 99 s."]}}